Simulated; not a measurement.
{"material": "TaS₂ on SiGe(110)", "family": "metallic compounds on silicon and germanium", "design": {"semiconductor": "SiGe", "face": "(110)", "contact": "TaS2"}, "name": "TaS₂ on SiGe(110)", "semiconductor": "SiGe", "semiconductor_face": "(110)", "contact": "TaS2", "contact_structure": "relaxed from COD 9007815", "contact_space_group": "P6_3/mmc", "spin": "none, so any magnetic order is left out", "terminating_element": null, "segregated_element": null, "method": "Periodic cells of alternating semiconductor and contact, each with two interfaces and its own orientation of the contact, which takes the strain. The learned potential PET-MAD chose each cell's endings and arrangement. Our DFT code then relaxed all but the semiconductor's middle in r²SCAN (PAW, 480 eV). A barrier joins r²SCAN's Fermi level to the bulk's HSE06 band edges through the electrostatic potential in that middle, with spin–orbit coupling in the valence edge. It and the interface energy are means of the cell's two interfaces. The interface energy is against the bulk semiconductor and the strained contact, whose strain energy is the learned potential's, at the chemical potentials given, which are in the middle of any range that is left free, and against the pure element for any added atoms. That with no reservoir has each cell at the potentials that favour it least, of those that the two crystals allow. A relaxation has settled once its forces are under 0.12 eV/Å and the next step promises under 0.03 eV, or once they are under 0.35 eV/Å and two steps have gained under 0.03 eV.", "check_against_measurements": {"summary": "This method failed its comparison with measurements on such contacts. Against published barriers of 12 compound contacts on Si and Ge, half of them sputtered nitrides and most with one reading, it was 0.30 eV off (root mean square). The difference between two contacts was 0.36 eV off, which is worse than the 0.26 eV of predicting none, and had the right sign in only 7 of 18 pairs that differ by 0.2 eV or more. Three of the nitrides, including the worst miss, had an amorphous layer at the interface, which the calculation lacks, but it fails without them too. SiGe and interface energies are unchecked. So these values are this method's, and aren't known to be a real contact's.", "properties": {}}, "notes": ["every interface is clean and at 0 K; the search lets the outer 3 to 4 Å of each crystal mix, which for a reactive metal can take up most or all of the contact, as that may be only 11 Å thick", "the search is short and can miss the lowest arrangement, and the barriers have no image lowering or band bending", "the k-mesh is shifted to leave out the zone's centre, so states at a band's very edge aren't sampled; a negative barrier means that the Fermi level lies in the band, and its size is rough", "VASP supplied the band edges' small steps from the k-mesh to the true extrema, and the spin–orbit shift", "SiGe is an ordered crystal, which stands for the alloy with equal parts"], "caution": "Some of these results are doubtful; see the notes after them.", "electron_barrier_eV": 0.28, "hole_barrier_eV": 0.75, "hse06_band_gap_eV": 1.03, "interface_energy_J_per_m2": 0.75, "interface_energy_with_no_reservoir_J_per_m2": 0.82, "values_are": "means over the cells", "cells_without_a_result": 0, "barrier_standard_error_eV": 0.12, "barrier_standard_error_is": "from these cells' scatter", "chemical_potentials_against_the_elements_eV": {"Si": 0.01, "Ge": 0.01, "Ta": -1.8, "S": -0.89}, "cells": [{"contact_face": "(0001)", "contact_strains_percent": [-2.1, -4.0], "area_angstrom2": 108.7, "formula": "Ge65S97Si64Ta48", "electron_barrier_eV": 0.16, "hole_barrier_eV": 0.88, "interface_energy_J_per_m2": 0.74, "rough_electron_barriers_at_the_semiconductors_upper_and_lower_faces_from_the_field_in_its_middle_eV": [0.02, 0.29], "k_mesh": [6, 2, 1], "largest_force_eV_per_angstrom": 0.056, "relaxation_settled": true, "thickest_mixed_layer_angstrom": 0.7, "contact_atoms": 145, "contact_atoms_over_3.6_angstrom_from_the_semiconductors": 119, "structure_from_the_learned_potential": {"lattice_angstrom": [[0.0, 5.545, 0.0], [-19.603, 0.0, 0.0], [9.164, -0.844, 50.511]], "species": ["S", "S", "S", "S", "S", "S", "S", "S", "S", "S", "S", "S", "Ta", "Ta", "Ta", "Ta", "Ta", "Ta", "Ta", "Ta", "Ta", "Ta", "Ta", "Ta", "S", "S", "S", "S", "S", "S", "S", "S", "S", "S", "S", "S", "Si", "Ge", "Ge", "Ge", "Si", "Si", "Si", "Ge", "Ge", "S", "Ge", "Ge", "Si", "Si", "Ge", "Ge", "Si", "Ge", "Si", "Si", "Si", "Si", "Si", "Si", "Ge", "Ge", "Si", "Ge", "Ge", "Ge", "Si", "Si", "Si", "Si", "Si", "Ge", "Ge", "Ge", "Ge", "Ge", "Si", "Si", "Si", "Si", "Si", "Ge", "Ge", "Ge", "Ge", "Ge", "Si", "Si", "Si", "Si", "Si", "Ge", "Ge", "Ge", "Ge", "Ge", "Si", "Si", "Si", "Si", "Si", "Ge", "Ge", "Ge", "Ge", "Ge", "Si", "Si", "Si", "Si", "Si", "Ge", "Ge", "Ge", "Ge", "Ge", "Si", "Si", "Si", "Si", "Si", "Ge", "Ge", "Ge", "Ge", "Ge", "Si", "Si", "Si", "Si", "Si", "Ge", "Ge", "Ge", "Ge", "Ge", "Ge", "Ge", "Ge", "Si", "Si", "Si", "Si", "Ge", "Ge", "Si", "Si", "Si", "Ge", "Ge", "Si", "Ge", "Ge", "Si", "Si", "Ge", "Ge", "Ge", "Ge", "Si", "Si", "Si", "Si", "Ge", "Ge", "Si", "S", "S", "S", "S", "S", "S", "S", "S", "S", "S", "S", "S", "Ta", "Ta", "Ta", "Ta", "Ta", "Ta", "Ta", "Ta", "Ta", "Ta", "Ta", "Ta", "S", "S", "S", "S", "S", "S", "S", "S", "S", "S", "S", "S", "S", "S", "S", "S", "S", "S", "S", "S", "S", "S", "S", "S", "Ta", "Ta", "Ta", "Ta", "Ta", "Ta", "Ta", "Ta", "Ta", "Ta", "Ta", "Ta", "S", "S", "S", "S", "S", "S", "S", "S", "S", "S", "S", "S", "S", "S", "S", "S", "S", "S", "S", "S", "S", "S", "S", "S", "Ta", "Ta", "Ta", "Ta", "Ta", "Ta", "Ta", "Ta", "Ta", "Ta", "Ta", "Ta", "S", "S", "S", "S", "S", "S", "S", "S", "S", "S", "S", "S"], "cartesian_positions_angstrom": [[-15.661, 1.926, -17.473], [-17.371, 4.703, -17.453], [-13.973, 4.708, -17.426], [-19.071, 1.944, -17.332], [-12.291, 1.95, -17.293], [-1.114, 4.764, -17.147], [-10.658, 4.782, -17.109], [-2.724, 2.016, -16.98], [-9.065, 2.018, -16.949], [-4.301, 4.823, -16.855], [-7.482, 4.825, -16.842], [-5.892, 2.026, -16.817], [-15.677, 3.794, -15.913], [-17.308, 1.038, -15.897], [-14.041, 1.036, -15.856], [-18.934, 3.811, -15.785], [-12.428, 3.809, -15.745], [-0.962, 1.08, -15.573], [-10.82, 1.094, -15.522], [-2.581, 3.854, -15.403], [-9.19, 3.858, -15.378], [-4.221, 1.134, -15.266], [-5.885, 3.873, -15.256], [-7.547, 1.137, -15.253], [-17.248, 4.74, -14.312], [-15.677, 1.974, -14.3], [-14.12, 4.714, -14.278], [-18.789, 1.965, -14.188], [-12.611, 1.981, -14.102], [-0.768, 4.76, -14.004], [-10.992, 4.768, -13.968], [-2.416, 2.002, -13.781], [-4.156, 4.78, -13.752], [-9.341, 2.006, -13.75], [-7.6, 4.783, -13.74], [-5.877, 2.01, -13.636], [-13.825, 2.914, -12.154], [-17.48, 2.778, -12.139], [-0.018, 4.101, -11.811], [-11.731, 4.12, -11.789], [-1.984, 2.74, -11.72], [-9.767, 2.752, -11.699], [-5.875, 2.74, -11.563], [-3.93, 4.076, -11.56], [-7.815, 4.082, -11.548], [-15.589, 4.262, -11.4], [-13.71, 1.504, -10.025], [-17.636, 1.43, -9.932], [-11.788, 5.598, -9.885], [-19.58, 5.561, -9.88], [-1.949, 1.348, -9.784], [-9.798, 1.354, -9.774], [-15.644, 0.088, -9.744], [-5.872, 1.32, -9.681], [-3.905, 5.546, -9.707], [-7.842, 5.552, -9.7], [-13.726, 2.772, -7.945], [-17.616, 2.767, -7.916], [-1.921, 2.77, -7.84], [-9.837, 2.786, -7.841], [-11.79, 4.192, -7.9], [-19.568, 4.168, -7.894], [-5.876, 2.772, -7.781], [-15.664, 4.185, -7.827], [-3.896, 4.124, -7.789], [-7.852, 4.127, -7.786], [-11.784, -0.002, -5.9], [-7.859, 0.011, -5.864], [-3.901, 0.007, -5.865], [0.028, -0.008, -5.903], [-15.676, 0.011, -5.872], [-13.722, 1.413, -5.926], [-9.826, 1.387, -5.883], [-5.877, 1.364, -5.853], [-1.93, 1.38, -5.881], [-17.631, 1.407, -5.911], [-9.802, 2.772, -3.921], [-5.881, 2.772, -3.921], [-1.96, 2.772, -3.921], [-17.643, 2.772, -3.921], [-13.722, 2.772, -3.921], [-11.762, 4.158, -3.921], [-7.841, 4.158, -3.921], [-3.921, 4.158, -3.921], [0.0, 4.158, -3.921], [-15.682, 4.158, -3.921], [-7.841, 0.0, -1.96], [-3.921, 0.0, -1.96], [0.0, 0.0, -1.96], [-15.682, 0.0, -1.96], [-11.762, 0.0, -1.96], [-9.802, 1.386, -1.96], [-5.881, 1.386, -1.96], [-1.96, 1.386, -1.96], [-17.643, 1.386, -1.96], [-13.722, 1.386, -1.96], [-5.881, 2.772, 0.0], [-1.96, 2.772, 0.0], [-17.643, 2.772, 0.0], [-13.722, 2.772, 0.0], [-9.802, 2.772, 0.0], [-7.841, 4.158, 0.0], [-3.921, 4.158, 0.0], [0.0, 4.158, 0.0], [-15.682, 4.158, 0.0], [-11.762, 4.158, 0.0], [-3.921, 0.0, 1.96], [0.0, 0.0, 1.96], [-15.682, 0.0, 1.96], [-11.762, 0.0, 1.96], [-7.841, 0.0, 1.96], [-5.881, 1.386, 1.96], [-1.96, 1.386, 1.96], [-17.643, 1.386, 1.96], [-13.722, 1.386, 1.96], [-9.802, 1.386, 1.96], [-1.96, 2.772, 3.921], [-17.643, 2.772, 3.921], [-13.722, 2.772, 3.921], [-9.802, 2.772, 3.921], [-5.881, 2.772, 3.921], [-3.921, 4.158, 3.921], [0.0, 4.158, 3.921], [-15.682, 4.158, 3.921], [-11.762, 4.158, 3.921], [-7.841, 4.158, 3.921], [-0.004, 0.017, 5.835], [-15.645, 0.011, 5.861], [-11.73, -0.019, 5.93], [-7.881, -0.018, 5.93], [-3.966, 0.012, 5.861], [-1.983, 1.361, 5.842], [-17.624, 1.361, 5.842], [-13.677, 1.391, 5.898], [-9.804, 1.422, 5.962], [-5.931, 1.391, 5.899], [-19.608, 4.123, 7.729], [-15.658, 4.132, 7.783], [-3.954, 4.133, 7.784], [-1.983, 2.782, 7.754], [-17.633, 2.781, 7.754], [-5.933, 2.781, 7.873], [-13.682, 2.78, 7.872], [-11.723, 4.183, 7.957], [-7.89, 4.185, 7.957], [-9.807, 2.723, 8.044], [-19.612, 5.566, 9.61], [-15.709, 5.563, 9.688], [-17.663, 1.348, 9.656], [-1.957, 1.349, 9.656], [-3.912, 5.566, 9.687], [-5.864, 1.36, 9.822], [-13.756, 1.357, 9.822], [-11.763, 5.586, 9.958], [-7.858, 5.587, 9.958], [-9.81, 1.466, 10.182], [-19.605, 4.112, 11.449], [-3.822, 4.114, 11.544], [-15.787, 4.111, 11.546], [-1.908, 2.751, 11.55], [-17.703, 2.749, 11.552], [-5.733, 2.742, 11.761], [-13.88, 2.737, 11.764], [-7.709, 4.091, 11.858], [-11.906, 4.092, 11.862], [-9.808, 2.852, 12.393], [-19.609, 4.857, 13.633], [-1.722, 2.087, 13.648], [-17.896, 2.086, 13.649], [-3.441, 4.85, 13.721], [-16.175, 4.85, 13.722], [-5.116, 2.071, 13.818], [-14.499, 2.07, 13.82], [-6.774, 4.819, 13.989], [-12.842, 4.819, 13.992], [-8.301, 1.996, 14.124], [-11.315, 1.996, 14.126], [-9.808, 4.771, 14.226], [-1.677, 0.191, 15.2], [-17.94, 0.19, 15.201], [-19.612, 2.985, 15.201], [-3.334, 2.983, 15.294], [-16.285, 2.983, 15.295], [-4.978, 0.194, 15.398], [-14.638, 0.192, 15.4], [-13.026, 2.977, 15.59], [-6.591, 2.979, 15.588], [-8.202, 0.182, 15.757], [-11.411, 0.18, 15.759], [-9.807, 2.953, 15.855], [-19.611, 4.839, 16.763], [-17.998, 2.046, 16.78], [-1.622, 2.046, 16.78], [-3.227, 4.833, 16.862], [-16.391, 4.832, 16.864], [-14.791, 2.042, 16.986], [-4.827, 2.042, 16.985], [-6.428, 4.829, 17.163], [-13.186, 4.829, 17.164], [-11.526, 2.062, 17.315], [-8.087, 2.062, 17.315], [-9.805, 4.839, 17.39], [-14.688, 3.907, 20.388], [-13.059, 1.139, 20.416], [-17.96, 3.902, 20.335], [-16.32, 1.131, 20.357], [-1.642, 3.901, 20.328], [-19.602, 1.129, 20.324], [-4.92, 3.906, 20.374], [-3.284, 1.13, 20.345], [-8.18, 3.917, 20.426], [-6.552, 1.139, 20.404], [-11.434, 3.917, 20.433], [-9.807, 1.146, 20.438], [-16.343, 2.987, 21.946], [-14.711, 0.216, 21.976], [-19.606, 2.986, 21.912], [-17.975, 0.214, 21.922], [-3.267, 2.988, 21.933], [-1.636, 0.215, 21.915], [-6.535, 2.992, 21.991], [-4.9, 0.217, 21.961], [-9.806, 2.997, 22.024], [-8.171, 0.223, 22.014], [-13.077, 2.992, 22.003], [-11.441, 0.222, 22.021], [-14.731, 3.905, 23.56], [-13.094, 1.133, 23.586], [-17.986, 3.907, 23.511], [-16.362, 1.134, 23.533], [-1.625, 3.908, 23.503], [-19.607, 1.135, 23.5], [-4.876, 3.907, 23.545], [-3.248, 1.135, 23.52], [-8.156, 3.908, 23.595], [-6.512, 1.135, 23.573], [-11.45, 3.907, 23.601], [-9.802, 1.136, 23.605], [-14.714, 2.036, 26.899], [-13.09, 4.808, 26.882], [-17.954, 2.038, 26.893], [-16.334, 4.809, 26.903], [-1.605, 2.039, 26.845], [-19.578, 4.811, 26.872], [-4.885, 2.037, 26.803], [-3.242, 4.81, 26.819], [-8.179, 2.034, 26.806], [-6.532, 4.806, 26.797], [-11.46, 2.035, 26.855], [-9.823, 4.807, 26.827], [-16.334, 2.958, 28.492], [-14.703, 0.184, 28.487], [-19.597, 2.957, 28.459], [-17.966, 0.185, 28.482], [-3.26, 2.952, 28.403], [-1.626, 0.183, 28.43], [-6.531, 2.945, 28.379], [-4.895, 0.175, 28.384], [-9.801, 2.948, 28.41], [-8.166, 0.173, 28.387], [-13.07, 2.955, 28.468], [-11.436, 0.18, 28.439], [-14.691, 2.047, 30.074], [-13.051, 4.816, 30.053], [-17.976, 2.047, 30.07], [-16.334, 4.82, 30.079], [-1.645, 2.042, 30.018], [-19.615, 4.818, 30.047], [-4.9, 2.03, 29.97], [-3.275, 4.808, 29.989], [-8.153, 2.028, 29.974], [-6.527, 4.8, 29.964], [-11.414, 2.04, 30.025], [-9.782, 4.806, 29.995]]}, "structure_relaxed_in_r2scan": {"lattice_angstrom": [[0.0, 5.545, 0.0], [-19.603, 0.0, 0.0], [9.148, -0.832, 50.405]], "species": ["S", "S", "S", "S", "S", "S", "S", "S", "S", "S", "S", "S", "Ta", "Ta", "Ta", "Ta", "Ta", "Ta", "Ta", "Ta", "Ta", "Ta", "Ta", "Ta", "S", "S", "S", "S", "S", "S", "S", "S", "S", "S", "S", "S", "Si", "Ge", "Ge", "Ge", "Si", "Si", "Si", "Ge", "Ge", "S", "Ge", "Ge", "Si", "Si", "Ge", "Ge", "Si", "Ge", "Si", "Si", "Si", "Si", "Si", "Si", "Ge", "Ge", "Si", "Ge", "Ge", "Ge", "Si", "Si", "Si", "Si", "Si", "Ge", "Ge", "Ge", "Ge", "Ge", "Si", "Si", "Si", "Si", "Si", "Ge", "Ge", "Ge", "Ge", "Ge", "Si", "Si", "Si", "Si", "Si", "Ge", "Ge", "Ge", "Ge", "Ge", "Si", "Si", "Si", "Si", "Si", "Ge", "Ge", "Ge", "Ge", "Ge", "Si", "Si", "Si", "Si", "Si", "Ge", "Ge", "Ge", "Ge", "Ge", "Si", "Si", "Si", "Si", "Si", "Ge", "Ge", "Ge", "Ge", "Ge", "Si", "Si", "Si", "Si", "Si", "Ge", "Ge", "Ge", "Ge", "Ge", "Ge", "Ge", "Ge", "Si", "Si", "Si", "Si", "Ge", "Ge", "Si", "Si", "Si", "Ge", "Ge", "Si", "Ge", "Ge", "Si", "Si", "Ge", "Ge", "Ge", "Ge", "Si", "Si", "Si", "Si", "Ge", "Ge", "Si", "S", "S", "S", "S", "S", "S", "S", "S", "S", "S", "S", "S", "Ta", "Ta", "Ta", "Ta", "Ta", "Ta", "Ta", "Ta", "Ta", "Ta", "Ta", "Ta", "S", "S", "S", "S", "S", "S", "S", "S", "S", "S", "S", "S", "S", "S", "S", "S", "S", "S", "S", "S", "S", "S", "S", "S", "Ta", "Ta", "Ta", "Ta", "Ta", "Ta", "Ta", "Ta", "Ta", "Ta", "Ta", "Ta", "S", "S", "S", "S", "S", "S", "S", "S", "S", "S", "S", "S", "S", "S", "S", "S", "S", "S", "S", "S", "S", "S", "S", "S", "Ta", "Ta", "Ta", "Ta", "Ta", "Ta", "Ta", "Ta", "Ta", "Ta", "Ta", "Ta", "S", "S", "S", "S", "S", "S", "S", "S", "S", "S", "S", "S"], "cartesian_positions_angstrom": [[-15.646, 1.924, -17.448], [-17.381, 4.683, -17.425], [-13.957, 4.672, -17.39], [-19.055, 1.911, -17.31], [-12.312, 1.919, -17.269], [-1.106, 4.728, -17.123], [-10.652, 4.748, -17.093], [-2.72, 1.99, -16.936], [-9.057, 1.99, -16.92], [-4.297, 4.784, -16.824], [-7.478, 4.785, -16.817], [-5.887, 1.993, -16.786], [-15.692, 3.822, -15.881], [-17.273, 1.02, -15.876], [-14.063, 0.998, -15.821], [-18.921, 3.773, -15.753], [-12.413, 3.784, -15.713], [-0.97, 1.036, -15.568], [-10.807, 1.056, -15.526], [-2.568, 3.846, -15.361], [-9.198, 3.844, -15.34], [-4.22, 1.095, -15.236], [-5.883, 3.848, -15.219], [-7.545, 1.097, -15.23], [-17.26, 4.715, -14.265], [-15.677, 1.96, -14.274], [-14.102, 4.67, -14.23], [-18.799, 1.934, -14.174], [-12.59, 1.955, -14.09], [-0.775, 4.747, -13.959], [-10.974, 4.764, -13.929], [-2.414, 1.962, -13.742], [-4.161, 4.755, -13.71], [-9.346, 1.965, -13.719], [-7.596, 4.757, -13.703], [-5.882, 1.969, -13.608], [-13.86, 2.995, -12.155], [-17.485, 2.781, -12.119], [-0.016, 4.062, -11.758], [-11.741, 4.108, -11.751], [-2.0, 2.745, -11.708], [-9.778, 2.75, -11.697], [-5.891, 2.726, -11.569], [-3.95, 4.058, -11.521], [-7.829, 4.066, -11.516], [-15.618, 4.342, -11.424], [-13.728, 1.546, -10.034], [-17.646, 1.443, -9.919], [-11.81, 5.611, -9.874], [-19.581, 5.554, -9.862], [-1.947, 1.346, -9.783], [-9.814, 1.354, -9.777], [-15.645, 0.104, -9.731], [-5.88, 1.322, -9.683], [-3.909, 5.556, -9.698], [-7.853, 5.562, -9.692], [-13.725, 2.781, -7.933], [-17.627, 2.769, -7.902], [-1.932, 2.771, -7.844], [-9.841, 2.794, -7.851], [-11.797, 4.199, -7.895], [-19.58, 4.162, -7.883], [-5.881, 2.779, -7.788], [-15.671, 4.192, -7.83], [-3.902, 4.127, -7.788], [-7.859, 4.13, -7.786], [-11.783, 0.002, -5.896], [-7.859, 0.013, -5.864], [-3.906, 0.007, -5.864], [0.023, -0.005, -5.899], [-15.678, 0.01, -5.869], [-13.725, 1.415, -5.922], [-9.828, 1.395, -5.889], [-5.881, 1.37, -5.857], [-1.937, 1.382, -5.883], [-17.634, 1.409, -5.904], [-9.802, 2.772, -3.921], [-5.881, 2.772, -3.921], [-1.96, 2.772, -3.921], [-17.643, 2.772, -3.921], [-13.722, 2.772, -3.921], [-11.762, 4.158, -3.921], [-7.841, 4.158, -3.921], [-3.921, 4.158, -3.921], [0.0, 4.158, -3.921], [-15.682, 4.158, -3.921], [-7.841, 0.0, -1.96], [-3.921, 0.0, -1.96], [0.0, 0.0, -1.96], [-15.682, 0.0, -1.96], [-11.762, 0.0, -1.96], [-9.802, 1.386, -1.96], [-5.881, 1.386, -1.96], [-1.96, 1.386, -1.96], [-17.643, 1.386, -1.96], [-13.722, 1.386, -1.96], [-5.881, 2.772, 0.0], [-1.96, 2.772, 0.0], [-17.643, 2.772, 0.0], [-13.722, 2.772, 0.0], [-9.802, 2.772, 0.0], [-7.841, 4.158, 0.0], [-3.921, 4.158, 0.0], [0.0, 4.158, 0.0], [-15.682, 4.158, 0.0], [-11.762, 4.158, 0.0], [-3.921, 0.0, 1.96], [0.0, 0.0, 1.96], [-15.682, 0.0, 1.96], [-11.762, 0.0, 1.96], [-7.841, 0.0, 1.96], [-5.881, 1.386, 1.96], [-1.96, 1.386, 1.96], [-17.643, 1.386, 1.96], [-13.722, 1.386, 1.96], [-9.802, 1.386, 1.96], [-1.96, 2.772, 3.921], [-17.643, 2.772, 3.921], [-13.722, 2.772, 3.921], [-9.802, 2.772, 3.921], [-5.881, 2.772, 3.921], [-3.921, 4.158, 3.921], [0.0, 4.158, 3.921], [-15.682, 4.158, 3.921], [-11.762, 4.158, 3.921], [-7.841, 4.158, 3.921], [-0.001, 0.014, 5.836], [-15.647, 0.006, 5.864], [-11.732, -0.022, 5.934], [-7.874, -0.022, 5.934], [-3.958, 0.007, 5.863], [-1.98, 1.364, 5.848], [-17.625, 1.364, 5.848], [-13.68, 1.392, 5.905], [-9.803, 1.422, 5.964], [-5.925, 1.393, 5.905], [-19.605, 4.121, 7.73], [-15.657, 4.128, 7.787], [-3.95, 4.128, 7.786], [-1.977, 2.781, 7.765], [-17.63, 2.78, 7.766], [-5.924, 2.775, 7.89], [-13.683, 2.774, 7.89], [-11.721, 4.175, 7.963], [-7.886, 4.175, 7.962], [-9.804, 2.715, 8.056], [-19.606, 5.566, 9.607], [-15.698, 5.558, 9.69], [-17.654, 1.343, 9.666], [-1.954, 1.343, 9.665], [-3.91, 5.558, 9.689], [-5.866, 1.344, 9.838], [-13.742, 1.343, 9.839], [-11.732, 5.585, 9.96], [-7.876, 5.585, 9.958], [-9.804, 1.522, 10.24], [-19.607, 4.12, 11.444], [-3.817, 4.11, 11.541], [-15.793, 4.109, 11.542], [-1.901, 2.747, 11.554], [-17.709, 2.747, 11.554], [-5.721, 2.733, 11.773], [-13.889, 2.733, 11.774], [-7.709, 4.07, 11.852], [-11.902, 4.07, 11.854], [-9.806, 3.01, 12.641], [-19.607, 4.872, 13.604], [-1.706, 2.083, 13.627], [-17.906, 2.083, 13.628], [-3.427, 4.866, 13.692], [-16.185, 4.866, 13.692], [-5.076, 2.062, 13.794], [-14.536, 2.062, 13.796], [-6.733, 4.828, 13.933], [-12.88, 4.828, 13.934], [-8.23, 1.971, 14.062], [-11.382, 1.971, 14.063], [-9.806, 4.867, 14.137], [-1.666, 0.199, 15.19], [-17.946, 0.199, 15.19], [-19.608, 3.0, 15.181], [-3.316, 2.997, 15.273], [-16.297, 2.997, 15.274], [-4.961, 0.199, 15.39], [-14.651, 0.199, 15.392], [-13.031, 2.988, 15.567], [-6.581, 2.988, 15.566], [-8.18, 0.174, 15.723], [-11.432, 0.174, 15.724], [-9.806, 2.991, 15.738], [-19.608, 4.85, 16.759], [-18.0, 2.063, 16.765], [-1.612, 2.063, 16.765], [-3.215, 4.845, 16.854], [-16.398, 4.845, 16.855], [-14.794, 2.062, 16.961], [-4.819, 2.062, 16.96], [-6.428, 4.835, 17.133], [-13.184, 4.835, 17.134], [-11.491, 2.083, 17.237], [-8.121, 2.082, 17.236], [-9.806, 4.837, 17.318], [-14.693, 3.904, 20.365], [-13.064, 1.136, 20.388], [-17.964, 3.899, 20.325], [-16.326, 1.129, 20.342], [-1.642, 3.9, 20.32], [-19.604, 1.126, 20.318], [-4.917, 3.905, 20.355], [-3.281, 1.13, 20.333], [-8.178, 3.913, 20.4], [-6.548, 1.137, 20.379], [-11.436, 3.913, 20.404], [-9.808, 1.145, 20.408], [-16.343, 2.982, 21.923], [-14.711, 0.211, 21.947], [-19.606, 2.982, 21.897], [-17.974, 0.209, 21.905], [-3.267, 2.984, 21.914], [-1.636, 0.21, 21.9], [-6.534, 2.989, 21.961], [-4.899, 0.214, 21.936], [-9.806, 2.996, 21.99], [-8.171, 0.222, 21.98], [-13.077, 2.988, 21.971], [-11.44, 0.221, 21.986], [-14.728, 3.903, 23.531], [-13.092, 1.131, 23.55], [-17.984, 3.902, 23.492], [-16.358, 1.13, 23.509], [-1.628, 3.904, 23.487], [-19.608, 1.13, 23.483], [-4.882, 3.906, 23.519], [-3.253, 1.133, 23.5], [-8.158, 3.908, 23.556], [-6.517, 1.133, 23.539], [-11.45, 3.906, 23.563], [-9.804, 1.136, 23.566], [-14.715, 2.04, 26.879], [-13.092, 4.812, 26.859], [-17.955, 2.042, 26.877], [-16.335, 4.814, 26.884], [-1.604, 2.041, 26.829], [-19.579, 4.815, 26.856], [-4.886, 2.035, 26.786], [-3.242, 4.811, 26.803], [-8.18, 2.032, 26.79], [-6.533, 4.806, 26.782], [-11.462, 2.038, 26.834], [-9.824, 4.808, 26.806], [-16.336, 2.966, 28.473], [-14.704, 0.19, 28.467], [-19.597, 2.964, 28.442], [-17.966, 0.191, 28.464], [-3.262, 2.954, 28.383], [-1.628, 0.188, 28.412], [-6.533, 2.945, 28.358], [-4.895, 0.174, 28.365], [-9.803, 2.951, 28.387], [-8.17, 0.17, 28.367], [-13.073, 2.961, 28.446], [-11.44, 0.183, 28.415], [-14.694, 2.046, 30.046], [-13.055, 4.814, 30.026], [-17.979, 2.047, 30.044], [-16.337, 4.821, 30.053], [-1.646, 2.039, 29.992], [-19.617, 4.817, 30.022], [-4.903, 2.027, 29.941], [-3.275, 4.804, 29.964], [-8.16, 2.025, 29.944], [-6.53, 4.797, 29.94], [-11.422, 2.036, 29.995], [-9.791, 4.802, 29.965]]}}, {"contact_face": "(0001)", "contact_strains_percent": [-2.1, -4.0], "area_angstrom2": 108.7, "formula": "Ge64S97Si58Ta48", "electron_barrier_eV": 0.4, "hole_barrier_eV": 0.63, "interface_energy_J_per_m2": 0.76, "rough_electron_barriers_at_the_semiconductors_upper_and_lower_faces_from_the_field_in_its_middle_eV": [0.47, 0.34], "k_mesh": [4, 2, 1], "largest_force_eV_per_angstrom": 0.097, "relaxation_settled": true, "thickest_mixed_layer_angstrom": 0.6, "contact_atoms": 145, "contact_atoms_over_3.6_angstrom_from_the_semiconductors": 126, "structure_from_the_learned_potential": {"lattice_angstrom": [[-7.841, 5.545, 0.0], [-3.921, -11.089, 0.0], [-1.999, -2.582, 49.723]], "species": ["S", "S", "S", "S", "S", "S", "S", "S", "S", "S", "S", "S", "Ta", "Ta", "Ta", "Ta", "Ta", "Ta", "Ta", "Ta", "Ta", "Ta", "Ta", "Ta", "S", "S", "S", "S", "S", "S", "S", "S", "S", "S", "S", "S", "Si", "Ge", "Ge", "Ge", "Ge", "Ge", "Si", "Ge", "Ge", "Ge", "Si", "Si", "Si", "Ge", "Ge", "Si", "Si", "Ge", "Si", "Ge", "Si", "Ge", "Si", "Si", "Ge", "Ge", "Si", "Si", "Si", "Si", "Si", "Ge", "Ge", "Ge", "Ge", "Ge", "Si", "Si", "Si", "Si", "Si", "Ge", "Ge", "Ge", "Ge", "Ge", "Si", "Si", "Si", "Si", "Si", "Ge", "Ge", "Ge", "Ge", "Ge", "Si", "Si", "Si", "Si", "Si", "Ge", "Ge", "Ge", "Ge", "Ge", "Si", "Si", "Si", "Si", "Si", "Ge", "Ge", "Ge", "Ge", "Ge", "Si", "Si", "Si", "Si", "Si", "Ge", "Ge", "Ge", "Ge", "Ge", "Si", "Si", "Si", "Si", "Si", "Ge", "Ge", "Ge", "Ge", "Ge", "Ge", "Ge", "Si", "Si", "Ge", "Ge", "Si", "Si", "Ge", "Si", "Si", "Si", "Ge", "Ge", "Ge", "Si", "Ge", "Si", "Si", "Ge", "S", "Ge", "Ge", "Ge", "Ge", "Si", "Si", "S", "S", "S", "S", "S", "S", "S", "S", "S", "S", "S", "S", "Ta", "Ta", "Ta", "Ta", "Ta", "Ta", "Ta", "Ta", "Ta", "Ta", "Ta", "Ta", "S", "S", "S", "S", "S", "S", "S", "S", "S", "S", "S", "S", "S", "S", "S", "S", "S", "S", "S", "S", "S", "S", "S", "S", "Ta", "Ta", "Ta", "Ta", "Ta", "Ta", "Ta", "Ta", "Ta", "Ta", "Ta", "Ta", "S", "S", "S", "S", "S", "S", "S", "S", "S", "S", "S", "S", "S", "S", "S", "S", "S", "S", "S", "S", "S", "S", "S", "S", "Ta", "Ta", "Ta", "Ta", "Ta", "Ta", "Ta", "Ta", "Ta", "Ta", "Ta", "Ta", "S", "S", "S", "S", "S", "S", "S", "S", "S", "S", "S", "S"], "cartesian_positions_angstrom": [[-2.45, -2.816, -16.67], [-7.308, 4.172, -16.658], [-2.776, -6.056, -16.64], [-7.596, 0.872, -16.638], [-2.166, 0.547, -16.626], [-10.958, -3.651, -16.617], [-5.378, -4.176, -16.614], [-8.278, -5.529, -16.605], [-5.038, -0.891, -16.547], [-4.69, 2.32, -16.539], [-5.718, -7.379, -16.533], [-7.959, -2.3, -16.533], [-1.395, -1.193, -15.178], [-1.622, -4.555, -15.122], [-10.147, -5.325, -15.082], [-6.583, 2.431, -15.058], [-4.306, -2.644, -15.062], [-4.59, -5.841, -15.01], [-9.857, -2.164, -15.004], [-7.202, -4.026, -14.995], [-4.948, -9.101, -14.987], [-7.586, -7.2, -14.961], [-6.869, -0.764, -14.946], [-3.955, 0.614, -14.935], [-7.397, 4.222, -13.648], [-2.359, -2.832, -13.635], [-2.725, -5.989, -13.446], [-7.668, 0.947, -13.427], [-10.93, -3.694, -13.428], [-2.079, 0.422, -13.425], [-5.334, -4.16, -13.426], [-8.349, -5.501, -13.41], [-7.974, -2.324, -13.405], [-5.703, -7.358, -13.401], [-4.792, 2.387, -13.355], [-4.957, -0.992, -13.348], [-2.054, -2.656, -11.494], [-7.774, 4.032, -11.427], [-5.533, 3.054, -11.158], [-4.185, -1.632, -11.156], [-7.896, -2.494, -11.068], [-5.82, -7.145, -11.055], [-8.022, -6.284, -10.156], [-5.666, -3.443, -10.136], [-2.066, -4.454, -9.954], [-9.439, -4.185, -9.924], [-4.276, -5.551, -9.936], [-3.815, -10.793, -9.919], [-7.89, -0.256, -9.899], [-5.83, -9.463, -9.88], [-5.945, 1.217, -9.649], [-3.852, 0.144, -9.655], [-1.942, -2.851, -7.978], [-7.856, 4.236, -7.966], [-9.76, -2.812, -7.895], [-3.948, -6.899, -7.891], [-5.842, -2.656, -7.846], [-7.863, -7.048, -7.855], [-5.964, 2.738, -7.79], [-5.86, -8.346, -7.764], [-3.825, -1.351, -7.769], [-7.851, -1.362, -7.772], [-3.895, 0.024, -5.837], [-7.845, -5.558, -5.943], [0.002, -0.036, -5.909], [-3.904, -5.538, -5.904], [-7.867, 0.02, -5.848], [-5.874, -4.151, -5.935], [-5.899, 1.365, -5.838], [-1.955, -4.124, -5.91], [-1.927, 1.362, -5.832], [-9.811, -4.167, -5.899], [-5.881, -8.317, -3.921], [-5.881, -2.772, -3.921], [-9.802, -2.772, -3.921], [-1.96, -2.772, -3.921], [-5.881, 2.772, -3.921], [-3.921, -1.386, -3.921], [-7.841, -6.931, -3.921], [-7.841, 4.158, -3.921], [-3.921, -6.931, -3.921], [-7.841, -1.386, -3.921], [-3.921, -5.545, -1.96], [-3.921, 0.0, -1.96], [-7.841, 0.0, -1.96], [-11.762, -5.545, -1.96], [-7.841, -5.545, -1.96], [-1.96, 1.386, -1.96], [-5.881, -4.158, -1.96], [-9.802, -4.158, -1.96], [-1.96, -4.158, -1.96], [-5.881, 1.386, -1.96], [-1.96, -2.772, 0.0], [-5.881, -8.317, 0.0], [-5.881, 2.772, 0.0], [-9.802, -2.772, 0.0], [-5.881, -2.772, 0.0], [-3.921, -6.931, 0.0], [-3.921, -1.386, 0.0], [-7.841, -1.386, 0.0], [-7.841, 4.158, 0.0], [-7.841, -6.931, 0.0], [-11.762, -5.545, 1.96], [-3.921, -5.545, 1.96], [-7.841, -5.545, 1.96], [-7.841, 0.0, 1.96], [-3.921, 0.0, 1.96], [-1.96, -4.158, 1.96], [-1.96, 1.386, 1.96], [-5.881, 1.386, 1.96], [-9.802, -4.158, 1.96], [-5.881, -4.158, 1.96], [-9.802, -2.772, 3.921], [-1.96, -2.772, 3.921], [-5.881, -2.772, 3.921], [-5.881, 2.772, 3.921], [-5.881, -8.317, 3.921], [-7.841, 4.158, 3.921], [-3.921, -6.931, 3.921], [-7.841, -6.931, 3.921], [-7.841, -1.386, 3.921], [-3.921, -1.386, 3.921], [-7.872, -0.019, 5.886], [0.002, 0.025, 5.861], [-3.951, 0.053, 5.82], [-7.826, -5.556, 5.908], [-3.904, -5.595, 5.939], [-9.795, -4.16, 5.904], [-1.984, -4.152, 5.895], [-5.861, -4.182, 5.905], [-5.919, 1.404, 5.883], [-1.947, 1.397, 5.874], [-7.874, -1.494, 7.798], [-4.021, -1.305, 7.746], [-2.026, -2.652, 7.787], [-5.909, 2.84, 7.822], [-7.776, -6.974, 7.859], [-7.877, 4.232, 7.82], [-5.822, -8.374, 7.887], [-5.883, -2.826, 7.9], [-3.863, -6.912, 7.995], [-9.807, -2.926, 7.981], [-7.942, 0.18, 9.489], [-4.149, 0.138, 9.664], [-6.079, 1.604, 9.85], [-1.885, -3.856, 9.832], [-2.056, 1.294, 9.861], [-3.79, -5.35, 9.967], [-9.692, -4.572, 9.917], [-7.922, 5.342, 9.977], [-7.602, -5.9, 10.009], [-5.891, -4.179, 9.961], [-4.052, -1.443, 11.096], [-7.94, 3.108, 11.176], [-8.031, -1.16, 11.402], [-6.327, -7.83, 11.362], [-3.897, -7.176, 11.521], [-5.937, -2.316, 11.543], [-9.66, -2.893, 11.579], [-8.501, -0.212, 13.578], [-8.217, 3.121, 13.596], [-5.599, 1.222, 13.612], [-9.223, -6.593, 13.63], [-4.007, -10.269, 13.64], [-8.981, -3.396, 13.641], [-3.347, -3.831, 13.657], [-6.608, -8.401, 13.667], [-6.277, -5.206, 13.685], [-2.972, -0.589, 13.722], [-5.887, -2.082, 13.736], [-3.702, -6.973, 13.795], [-1.465, -3.986, 15.163], [-6.358, 2.932, 15.19], [-6.676, -0.285, 15.214], [-3.778, 1.087, 15.241], [-1.135, -0.721, 15.248], [-10.017, -4.933, 15.248], [-9.628, -1.664, 15.254], [-7.397, -6.713, 15.257], [-4.75, -8.605, 15.27], [-7.057, -3.551, 15.277], [-4.019, -2.137, 15.296], [-4.44, -5.289, 15.329], [-8.219, 3.074, 16.759], [-8.534, -0.115, 16.768], [-5.627, 1.246, 16.803], [-6.624, -8.441, 16.806], [-5.936, -1.986, 16.811], [-8.923, -3.382, 16.818], [-9.251, -6.629, 16.82], [-3.656, -7.05, 16.837], [-3.999, -10.3, 16.847], [-3.249, -3.817, 16.857], [-2.976, -0.574, 16.865], [-6.307, -5.21, 16.881], [-4.571, 2.771, 20.117], [-7.187, 4.62, 20.116], [-7.514, 1.386, 20.114], [-7.839, -1.849, 20.115], [-8.167, -5.083, 20.117], [-1.958, 0.925, 20.12], [-2.283, -2.31, 20.119], [-2.61, -5.546, 20.117], [-10.78, -3.234, 20.118], [-4.898, -0.463, 20.117], [-5.224, -3.696, 20.116], [-5.551, -6.932, 20.118], [-6.43, 2.919, 21.702], [-1.202, -0.776, 21.705], [-1.529, -4.011, 21.704], [-9.696, -1.701, 21.704], [-10.024, -4.935, 21.703], [-3.816, 1.071, 21.704], [-4.142, -2.163, 21.704], [-4.469, -5.397, 21.703], [-4.795, -8.632, 21.706], [-6.756, -0.315, 21.702], [-7.082, -3.549, 21.702], [-7.409, -6.784, 21.703], [-4.572, 2.772, 23.288], [-7.185, 4.619, 23.288], [-7.512, 1.385, 23.286], [-7.838, -1.849, 23.287], [-8.165, -5.083, 23.287], [-1.959, 0.924, 23.29], [-2.285, -2.311, 23.289], [-2.612, -5.546, 23.288], [-10.778, -3.235, 23.289], [-4.899, -0.463, 23.288], [-5.226, -3.697, 23.288], [-5.552, -6.931, 23.288], [-5.652, 1.254, 26.582], [-8.265, 3.102, 26.581], [-8.592, -0.133, 26.58], [-8.919, -3.368, 26.581], [-9.246, -6.602, 26.582], [-3.038, -0.594, 26.582], [-3.365, -3.828, 26.58], [-3.692, -7.064, 26.58], [-4.019, -10.298, 26.581], [-5.979, -1.981, 26.581], [-6.306, -5.216, 26.58], [-6.633, -8.45, 26.582], [-6.41, 2.951, 28.169], [-1.183, -0.745, 28.168], [-1.51, -3.979, 28.166], [-9.677, -1.669, 28.167], [-10.004, -4.904, 28.167], [-3.797, 1.103, 28.168], [-4.124, -2.131, 28.167], [-4.45, -5.365, 28.165], [-4.777, -8.6, 28.167], [-6.737, -0.283, 28.168], [-7.064, -3.517, 28.167], [-7.391, -6.752, 28.168], [-5.651, 1.251, 29.757], [-8.266, 3.1, 29.754], [-8.592, -0.134, 29.754], [-8.918, -3.37, 29.754], [-9.245, -6.603, 29.755], [-3.038, -0.596, 29.755], [-3.365, -3.831, 29.753], [-3.691, -7.065, 29.753], [-4.016, -10.3, 29.754], [-5.979, -1.983, 29.755], [-6.304, -5.217, 29.754], [-6.632, -8.452, 29.755]]}, "structure_relaxed_in_r2scan": {"lattice_angstrom": [[-7.841, 5.545, 0.0], [-3.921, -11.089, 0.0], [-2.001, -2.6, 49.552]], "species": ["S", "S", "S", "S", "S", "S", "S", "S", "S", "S", "S", "S", "Ta", "Ta", "Ta", "Ta", "Ta", "Ta", "Ta", "Ta", "Ta", "Ta", "Ta", "Ta", "S", "S", "S", "S", "S", "S", "S", "S", "S", "S", "S", "S", "Si", "Ge", "Ge", "Ge", "Ge", "Ge", "Si", "Ge", "Ge", "Ge", "Si", "Si", "Si", "Ge", "Ge", "Si", "Si", "Ge", "Si", "Ge", "Si", "Ge", "Si", "Si", "Ge", "Ge", "Si", "Si", "Si", "Si", "Si", "Ge", "Ge", "Ge", "Ge", "Ge", "Si", "Si", "Si", "Si", "Si", "Ge", "Ge", "Ge", "Ge", "Ge", "Si", "Si", "Si", "Si", "Si", "Ge", "Ge", "Ge", "Ge", "Ge", "Si", "Si", "Si", "Si", "Si", "Ge", "Ge", "Ge", "Ge", "Ge", "Si", "Si", "Si", "Si", "Si", "Ge", "Ge", "Ge", "Ge", "Ge", "Si", "Si", "Si", "Si", "Si", "Ge", "Ge", "Ge", "Ge", "Ge", "Si", "Si", "Si", "Si", "Si", "Ge", "Ge", "Ge", "Ge", "Ge", "Ge", "Ge", "Si", "Si", "Ge", "Ge", "Si", "Si", "Ge", "Si", "Si", "Si", "Ge", "Ge", "Ge", "Si", "Ge", "Si", "Si", "Ge", "S", "Ge", "Ge", "Ge", "Ge", "Si", "Si", "S", "S", "S", "S", "S", "S", "S", "S", "S", "S", "S", "S", "Ta", "Ta", "Ta", "Ta", "Ta", "Ta", "Ta", "Ta", "Ta", "Ta", "Ta", "Ta", "S", "S", "S", "S", "S", "S", "S", "S", "S", "S", "S", "S", "S", "S", "S", "S", "S", "S", "S", "S", "S", "S", "S", "S", "Ta", "Ta", "Ta", "Ta", "Ta", "Ta", "Ta", "Ta", "Ta", "Ta", "Ta", "Ta", "S", "S", "S", "S", "S", "S", "S", "S", "S", "S", "S", "S", "S", "S", "S", "S", "S", "S", "S", "S", "S", "S", "S", "S", "Ta", "Ta", "Ta", "Ta", "Ta", "Ta", "Ta", "Ta", "Ta", "Ta", "Ta", "Ta", "S", "S", "S", "S", "S", "S", "S", "S", "S", "S", "S", "S"], "cartesian_positions_angstrom": [[-2.449, -2.827, -16.621], [-7.316, 4.152, -16.616], [-2.785, -6.072, -16.61], [-7.619, 0.87, -16.61], [-2.179, 0.555, -16.612], [-10.967, -3.655, -16.592], [-5.378, -4.19, -16.586], [-8.288, -5.546, -16.582], [-5.05, -0.893, -16.537], [-4.697, 2.311, -16.533], [-5.726, -7.392, -16.518], [-7.974, -2.302, -16.508], [-1.42, -1.164, -15.174], [-1.646, -4.599, -15.092], [-10.154, -5.322, -15.064], [-6.568, 2.395, -15.042], [-4.337, -2.637, -15.042], [-4.603, -5.868, -14.99], [-9.87, -2.174, -14.967], [-7.206, -4.02, -14.98], [-4.95, -9.1, -14.956], [-7.581, -7.218, -14.953], [-6.875, -0.765, -14.922], [-3.967, 0.62, -14.91], [-7.404, 4.198, -13.641], [-2.377, -2.836, -13.625], [-2.748, -6.002, -13.394], [-7.687, 0.945, -13.393], [-10.94, -3.718, -13.38], [-2.091, 0.417, -13.386], [-5.348, -4.171, -13.402], [-8.346, -5.516, -13.394], [-7.982, -2.326, -13.369], [-5.709, -7.374, -13.358], [-4.786, 2.382, -13.318], [-4.985, -0.973, -13.31], [-2.049, -2.661, -11.504], [-7.785, 4.048, -11.43], [-5.554, 3.052, -11.172], [-4.183, -1.629, -11.175], [-7.893, -2.506, -11.069], [-5.832, -7.127, -11.052], [-8.044, -6.304, -10.167], [-5.664, -3.414, -10.139], [-2.067, -4.456, -9.955], [-9.422, -4.191, -9.913], [-4.293, -5.516, -9.93], [-3.81, -10.781, -9.915], [-7.882, -0.268, -9.894], [-5.831, -9.436, -9.877], [-5.935, 1.219, -9.658], [-3.844, 0.143, -9.668], [-1.937, -2.851, -7.969], [-7.848, 4.232, -7.96], [-9.749, -2.807, -7.883], [-3.956, -6.896, -7.893], [-5.839, -2.654, -7.841], [-7.87, -7.041, -7.854], [-5.959, 2.732, -7.784], [-5.867, -8.342, -7.755], [-3.818, -1.354, -7.778], [-7.846, -1.355, -7.76], [-3.891, 0.02, -5.838], [-7.85, -5.548, -5.94], [-0.005, -0.031, -5.9], [-3.894, -5.539, -5.901], [-7.862, 0.021, -5.837], [-5.868, -4.156, -5.936], [-5.898, 1.364, -5.838], [-1.949, -4.124, -5.906], [-1.933, 1.368, -5.833], [-9.822, -4.163, -5.896], [-5.881, -8.317, -3.921], [-5.881, -2.772, -3.921], [-9.802, -2.772, -3.921], [-1.96, -2.772, -3.921], [-5.881, 2.772, -3.921], [-3.921, -1.386, -3.921], [-7.841, -6.931, -3.921], [-7.841, 4.158, -3.921], [-3.921, -6.931, -3.921], [-7.841, -1.386, -3.921], [-3.921, -5.545, -1.96], [-3.921, 0.0, -1.96], [-7.841, 0.0, -1.96], [-11.762, -5.545, -1.96], [-7.841, -5.545, -1.96], [-1.96, 1.386, -1.96], [-5.881, -4.158, -1.96], [-9.802, -4.158, -1.96], [-1.96, -4.158, -1.96], [-5.881, 1.386, -1.96], [-1.96, -2.772, 0.0], [-5.881, -8.317, 0.0], [-5.881, 2.772, 0.0], [-9.802, -2.772, 0.0], [-5.881, -2.772, 0.0], [-3.921, -6.931, 0.0], [-3.921, -1.386, 0.0], [-7.841, -1.386, 0.0], [-7.841, 4.158, 0.0], [-7.841, -6.931, 0.0], [-11.762, -5.545, 1.96], [-3.921, -5.545, 1.96], [-7.841, -5.545, 1.96], [-7.841, 0.0, 1.96], [-3.921, 0.0, 1.96], [-1.96, -4.158, 1.96], [-1.96, 1.386, 1.96], [-5.881, 1.386, 1.96], [-9.802, -4.158, 1.96], [-5.881, -4.158, 1.96], [-9.802, -2.772, 3.921], [-1.96, -2.772, 3.921], [-5.881, -2.772, 3.921], [-5.881, 2.772, 3.921], [-5.881, -8.317, 3.921], [-7.841, 4.158, 3.921], [-3.921, -6.931, 3.921], [-7.841, -6.931, 3.921], [-7.841, -1.386, 3.921], [-3.921, -1.386, 3.921], [-7.869, -0.017, 5.889], [0.002, 0.026, 5.852], [-3.948, 0.051, 5.82], [-7.829, -5.558, 5.909], [-3.907, -5.591, 5.935], [-9.797, -4.158, 5.903], [-1.988, -4.152, 5.899], [-5.868, -4.182, 5.906], [-5.916, 1.406, 5.89], [-1.946, 1.398, 5.876], [-7.877, -1.492, 7.812], [-4.018, -1.302, 7.752], [-2.019, -2.651, 7.788], [-5.914, 2.826, 7.834], [-7.793, -6.978, 7.857], [-7.874, 4.232, 7.811], [-5.841, -8.377, 7.889], [-5.888, -2.814, 7.894], [-3.877, -6.919, 7.999], [-9.812, -2.921, 7.982], [-7.928, 0.184, 9.512], [-4.139, 0.123, 9.684], [-6.067, 1.606, 9.885], [-1.886, -3.867, 9.826], [-2.057, 1.301, 9.877], [-3.801, -5.347, 9.971], [-9.716, -4.564, 9.93], [-7.936, 5.331, 9.976], [-7.631, -5.875, 9.992], [-5.909, -4.174, 9.952], [-4.036, -1.53, 11.048], [-7.966, 3.099, 11.183], [-8.047, -1.184, 11.404], [-6.344, -7.827, 11.378], [-3.933, -7.178, 11.52], [-5.948, -2.319, 11.548], [-9.696, -2.892, 11.604], [-8.5, -0.203, 13.553], [-8.212, 3.113, 13.566], [-5.586, 1.224, 13.597], [-9.214, -6.6, 13.607], [-3.978, -10.278, 13.63], [-8.969, -3.406, 13.637], [-3.341, -3.83, 13.627], [-6.584, -8.413, 13.67], [-6.251, -5.218, 13.678], [-2.96, -0.576, 13.691], [-5.877, -2.06, 13.729], [-3.687, -6.979, 13.793], [-1.455, -3.988, 15.147], [-6.361, 2.927, 15.188], [-6.675, -0.276, 15.21], [-3.768, 1.092, 15.232], [-1.124, -0.722, 15.232], [-9.975, -4.942, 15.248], [-9.603, -1.651, 15.262], [-7.416, -6.697, 15.25], [-4.728, -8.635, 15.28], [-7.057, -3.557, 15.27], [-3.994, -2.127, 15.275], [-4.404, -5.265, 15.325], [-8.21, 3.069, 16.752], [-8.526, -0.108, 16.78], [-5.612, 1.245, 16.8], [-6.605, -8.428, 16.793], [-5.925, -1.988, 16.785], [-8.91, -3.367, 16.822], [-9.244, -6.633, 16.823], [-3.647, -7.047, 16.826], [-3.975, -10.307, 16.845], [-3.237, -3.804, 16.849], [-2.961, -0.571, 16.842], [-6.284, -5.214, 16.866], [-4.565, 2.772, 20.109], [-7.18, 4.62, 20.109], [-7.507, 1.387, 20.107], [-7.833, -1.848, 20.104], [-8.161, -5.082, 20.107], [-1.952, 0.926, 20.111], [-2.277, -2.309, 20.111], [-2.604, -5.545, 20.108], [-10.773, -3.234, 20.109], [-4.892, -0.462, 20.108], [-5.218, -3.696, 20.108], [-5.545, -6.932, 20.11], [-6.423, 2.917, 21.69], [-1.196, -0.777, 21.694], [-1.523, -4.013, 21.692], [-9.69, -1.703, 21.69], [-10.019, -4.937, 21.691], [-3.81, 1.068, 21.693], [-4.135, -2.164, 21.691], [-4.462, -5.399, 21.691], [-4.788, -8.633, 21.694], [-6.751, -0.317, 21.688], [-7.077, -3.551, 21.688], [-7.404, -6.785, 21.691], [-4.565, 2.773, 23.273], [-7.178, 4.621, 23.273], [-7.504, 1.386, 23.272], [-7.832, -1.848, 23.271], [-8.159, -5.081, 23.271], [-1.952, 0.926, 23.275], [-2.278, -2.31, 23.274], [-2.604, -5.545, 23.273], [-10.771, -3.233, 23.274], [-4.893, -0.462, 23.272], [-5.219, -3.696, 23.271], [-5.546, -6.929, 23.273], [-5.651, 1.255, 26.553], [-8.262, 3.104, 26.553], [-8.59, -0.132, 26.553], [-8.917, -3.366, 26.552], [-9.244, -6.6, 26.553], [-3.037, -0.594, 26.553], [-3.363, -3.827, 26.553], [-3.689, -7.063, 26.554], [-4.016, -10.297, 26.553], [-5.977, -1.98, 26.552], [-6.305, -5.214, 26.553], [-6.631, -8.448, 26.554], [-6.404, 2.958, 28.133], [-1.18, -0.739, 28.132], [-1.505, -3.972, 28.13], [-9.671, -1.663, 28.133], [-9.999, -4.897, 28.132], [-3.793, 1.109, 28.132], [-4.12, -2.125, 28.133], [-4.447, -5.359, 28.13], [-4.773, -8.595, 28.132], [-6.732, -0.277, 28.133], [-7.059, -3.51, 28.133], [-7.387, -6.746, 28.134], [-5.65, 1.255, 29.718], [-8.263, 3.104, 29.714], [-8.589, -0.13, 29.716], [-8.916, -3.366, 29.717], [-9.244, -6.599, 29.717], [-3.035, -0.592, 29.716], [-3.362, -3.827, 29.714], [-3.688, -7.062, 29.714], [-4.014, -10.296, 29.715], [-5.977, -1.979, 29.717], [-6.303, -5.213, 29.716], [-6.63, -8.448, 29.716]]}}], "notes_on_the_results": {"notes": ["at electron barriers under 0.13 eV the Fermi level is inside r²SCAN's own conduction band, whose electrons may hold the barrier up", "the search could add or remove atoms at the chemical potentials given, as if from a reservoir, and the interface energy includes what that gained; had the two crystals been their only source, with pure elements left over, the same cells would give 0.82 J/m², or less if those elements reacted in turn"]}, "run_times": ["structure search with the learned potential PET-MAD, 3 runs (224 to 274 atoms): 1,168 to 1,395 s each on 16 vCPUs (AMD EPYC).", "r²SCAN relaxation in our DFT code, 2 runs (267 to 274 atoms): 285 to 402 s each on 60 vCPUs (AMD EPYC).", "r²SCAN single point in our DFT code (274 atoms): 1,623 s on 60 vCPUs (Intel Xeon).", "r²SCAN single point in our DFT code (267 atoms): 219 s on 60 vCPUs (Intel Xeon)."]}